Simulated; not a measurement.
{"formula": "NaSi3BO8", "space_group": "P-1", "property": "the elastic constants, and the bulk, shear and Young's moduli", "method": {"name": "small strains, starting from the crystal as relaxed in revPBE", "program": "our DFT code", "run_in": "revPBE", "as_run": ["Our DFT code strained the relaxed crystal, in revPBE."], "by_quantity": ["bulk modulus: revPBE, Hill's mean"], "in_general": "The cell is strained slightly along each independent direction, its atoms are relaxed, and the elastic constants are read from the stresses, in the ground state's own method and magnetic order. The moduli are Hill's means for a dense polycrystal at 0 K. They say how a perfect crystal gives at first, and nothing of when it yields or breaks. Our DFT code, VASP or ABINIT gives the forces and stresses, and our own scripts fit the constants to them. Outside our DFT code they also relax the atoms, and they correct VASP's stress for its cutoff."}, "notes": ["Our DFT code strained the relaxed crystal, in revPBE."], "structure": {"cell": {"a": 6.938, "b": 7.377, "c": 7.608, "alpha": 114.45, "beta": 101.16, "gamma": 106.55}, "sites": [["Na", "2i", 0.1323, 0.2639, 0.2531], ["Si", "2i", 0.2103, 0.8184, 0.1996], ["Si", "2i", 0.3258, 0.8138, 0.604], ["Si", "2i", 0.3574, 0.5628, 0.83], ["B", "2i", 0.2243, 0.1815, 0.8485], ["O", "2i", 0.0063, 0.146, 0.8677], ["O", "2i", 0.2154, 0.7129, 0.3528], ["O", "2i", 0.2147, 0.9563, 0.7362], ["O", "2i", 0.2352, 0.6616, 0.9871], ["O", "2i", 0.2749, 0.3011, 0.7392], ["O", "2i", 0.2793, 0.5908, 0.6239], ["O", "2i", 0.3815, 0.3013, 0.0652], ["O", "2i", 0.4123, 0.0604, 0.3231]], "relaxed_in": "revPBE", "starting_structure": "a measured one from the Crystallography Open Database"}, "values": {"bulk_modulus_in_GPa": 63, "shear_modulus_in_GPa": 45, "Young's_modulus_in_GPa": 108}, "notes_on_the_results": {"notes": ["Elastic constants in GPa (atoms relaxed under strains of about 1%, x along a and y in the plane of a and b): C₁₁ = 204, C₁₂ = 10.5, C₁₃ = 41.2, C₂₂ = 150, C₂₃ = 33.9, C₃₃ = 99.4, C₄₄ = 54.3, C₅₅ = 36.6, C₆₆ = 33.1, C₁₄ = −0.5, C₁₅ = 13.9, C₁₆ = 2.5, C₂₄ = −33.6, C₂₅ = 4.5, C₂₆ = −14.3, C₃₄ = −22.9, C₃₅ = 2.6, C₃₆ = 5.6, C₄₅ = 0.1, C₄₆ = 4.4, C₅₆ = −0.1.", "A polycrystal, by Hill's mean: bulk modulus 62.8 GPa, shear modulus 44.5 GPa, Young's modulus 108 GPa, Poisson's ratio 0.21."]}, "run_times": {"this_calculation": ["Our DFT code, revPBE relaxation in a fixed cell for the elastic constants, 13 runs (26 atoms, 64 k-points): from 8 s (3 steps) to 38 s (6 steps) on 16 vCPUs, summing to 4.6 min."]}}